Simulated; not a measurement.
{"formula": "Ba2LaBiO6", "space_group": "Pn-3", "property": "lattice thermal conductivity", "of": {"temperature_K": 300}, "method": {"name": "harmonic phonons by finite displacements in r²SCAN", "program": "Our DFT code for the forces and phonopy 4.13 for the interpolation, with our own scripts for the force constants and sums", "known_error": "In our tests of r²SCAN, 11 of 136 crystals with a measured structure had an imaginary mode, and in 7 crystals whose lowest mode was at 20i to 73i cm⁻¹, VASP's lay within 9 cm⁻¹ of it."}, "notes": ["The vibrations are calculated without spin–orbit coupling, which can shift them with such heavy atoms.", "The remaining notes are on the crystal's structure and ground state.", "The gap in r²SCAN is typically 20 to 30% too narrow, by our tests."], "caution": "Some of these results are doubtful; see the notes after them.", "values": {"conductivity_W_per_m_K": null}, "structure": {"origin_choice": 2, "cell": {"a": 8.82}, "sites": [["Ba", "2a", 0.25, 0.25, 0.25], ["Ba", "6d", 0.25, 0.75, 0.75], ["La", "4b", 0, 0, 0], ["Bi", "4c", 0.5, 0.5, 0.5], ["O", "24h", 0.0253, 0.5291, 0.7643]], "relaxed_in": "r²SCAN", "starting_structure": "a calculated one from the Materials Project"}, "ground_state": {"method": "r²SCAN", "program": "our DFT code", "energy_above_hull_meV_per_atom": 13, "magnetic_order": "none"}, "notes_on_the_results": {"notes": ["No conductivity was calculated, since the Boltzmann equation needs every phonon to be real.", "There are imaginary modes at 4 of the 4 wavevectors that were calculated. The lowest calculated mode is 71i cm⁻¹ at Γ. It has 82% of its kinetic energy on O and 18% on Ba. O moves furthest. So the crystal would distort at 0 K, unless zero-point motion prevents it. Heat can make such a structure stable, which harmonic phonons can't show.", "The remaining notes are on the crystal's structure and ground state.", "The crystal lies 13 meV per atom above another structure of this formula, one from the Materials Project in space group C2/m."]}, "run_times": {"this_property": ["Our DFT code, r²SCAN single point (40 atoms, 32 k-points): 13 s on 4 vCPUs (AMD EPYC).", "Our DFT code, r²SCAN single point, 51 runs: from 28 s (40 atoms, 32 k-points) to 3.0 min (80 atoms, 16 k-points) on 16 vCPUs (Intel Xeon), summing to 62 min.", "Our DFT code, r²SCAN DFPT permittivity and Born charges with their ground state (40 atoms, 3×3×3 k-mesh, further k-points of its own for the field's response): 36 s on 16 vCPUs (Intel Xeon).", "phonopy, phonon spectrum and thermal properties from given force constants (40 atoms): 7 s on 4 vCPUs (AMD EPYC).", "phonopy, phonon density of states from given force constants (40 atoms): 4 s on 4 vCPUs (AMD EPYC).", "Together these used 17 vCPU-hours."]}}